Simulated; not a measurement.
{"formula": "Ca2ZrMoO6", "space_group": "P2_1/c", "property": "orbital make-up of the electronic states", "method": {"name": "r²SCAN+U (U = 2.7 eV on Mo), with Löwdin's projections of the states", "program": "our DFT code", "known_error": "In our tests on eleven compounds of Cr to Ni, VASP's U, which acts on other orbitals than our DFT code's, gave the d states 1 to 9 points more of the valence edge, in one made the lowest empty state another band's, and moved the d states' centre up by up to 0.4 eV and the anion's p down by up to 0.6 in the five where those were compared, while another choice of orbitals often changes a share by 10 to 60% of itself."}, "notes": ["Our DFT code projects the states on free atoms' orbitals, made orthogonal by Löwdin's method, and our own script averages over energy, so counts and shares are approximate.", "A shell's centre is the mean energy of the middle 80% of its filled states, over all its element's atoms, and its marks are the means around their 10% and 90% points. Its count includes its share of the bonds, so a formally empty shell has one too.", "What a shell has below the lowest energy that is counted, as in the 2s bands of N, O and F, is left out, so its count can be short.", "Energies are from the valence-band top, and states are counted down to −12 eV. A shell may have gaps between its marks, so its centre is a mean and needn't be a level. Weight in a distant band can pull a mark far out, and the centre too.", "The U lowers the filled states of the shell that it acts on and raises the empty ones, so these figures depend on its size.", "The shares of the highest filled and the lowest empty state are means over any states that are degenerate with them. Those within 0.3 eV can differ, since a flatter band nearby can outweigh that state.", "The rest of the states lies in shells that aren't named, such as most elements' outer s, or in no orbital, as between the atoms. Most metals' empty p shells aren't projected on, so their neighbours' counts and shares take in part of that weight.", "The empty d shell of Ca is projected on for the shares, and not for the counts.", "The d shell of Ca is wide enough to take in part of the neighbours' states, so its weight in the filled states can be too high.", "The remaining notes are on the crystal's structure and ground state.", "The gap in r²SCAN+U may be too narrow, but a U on Mo or W can also open a gap in a crystal that is really a metal.", "r²SCAN+U can choose the wrong magnetic order, or give one to a crystal that really has none."], "caution": "The crystal's structure or ground state is in some doubt; see the notes after the results.", "values": {"filled_shells": {"Zr 4d": {"electrons_per_atom": 1.8, "centre_eV": -4.43, "lower_mark_eV": -5.8, "upper_mark_eV": -2.5}, "Mo 4d": {"electrons_per_atom": 3.7, "centre_eV": -3.82, "lower_mark_eV": -5.8, "upper_mark_eV": -0.1}, "O 2p": {"electrons_per_atom": 5.1, "centre_eV": -3.47, "lower_mark_eV": -5.4, "upper_mark_eV": -2.1}}, "shares_within_0.3_eV_of_the_valence_band_top_percent": {"Mo 4d": 50, "O 2p": 41, "Zr 4d": 3, "Ca 3d": 2, "the rest": 3}, "shares_within_0.3_eV_of_the_conduction_band_bottom_percent": {"Mo 4d": 68, "O 2p": 20, "Zr 4d": 7, "Ca 3d": 2, "the rest": 3}, "shares_of_the_highest_filled_state_percent": {"Mo 4d": 51, "O 2p": 43, "Ca 3d": 3, "the rest": 4}, "shares_of_the_lowest_empty_state_percent": {"Mo 4d": 69, "Zr 4d": 15, "O 2p": 12, "Ca 3d": 2, "the rest": 2}}, "structure": {"cell": {"a": 5.543, "b": 5.713, "c": 9.645, "beta": 125.28}, "sites": [["Ca", "4e", 0.2656, 0.0519, 0.7492], ["Zr", "2a", 0, 0, 0], ["Mo", "2d", 0.5, 0, 0.5], ["O", "4e", 0.1532, 0.0353, 0.2554], ["O", "4e", 0.2559, 0.7053, 0.0567], ["O", "4e", 0.3588, 0.2095, 0.0538]], "relaxed_in": "r²SCAN+U (U = 2.7 eV on Mo)", "starting_structure": "a calculated one from the Alexandria database"}, "ground_state": {"method": "r²SCAN+U", "program": "our DFT code", "energy_above_hull_meV_per_atom": 8, "magnetic_order": "antiferromagnetic"}, "notes_on_the_results": {"notes": ["The remaining notes are on the crystal's structure and ground state.", "The electrons with a U may settle in several states, and this is the lowest that a search found in this cell."]}, "run_times": {"this_property": ["Our DFT code, r²SCAN+U single point with density of states, 2 runs (40 atoms, 4×4×4 k-mesh, 7×7×7 k-mesh for the density of states, spin-polarised): 6.4 to 6.8 min each on 16 vCPUs (AMD EPYC).", "Of these, the runs added for the analysis of the shells (methods run: r²SCAN+U) used 1.7 vCPU-hours.", "Of these, the runs added for the analysis of the band edges (methods run: r²SCAN+U) used 1.8 vCPU-hours.", "A calculation may also rest on runs that weren't added for it."]}}